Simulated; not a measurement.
{"formula": "TiTa3O6", "space_group": "R-3", "property": "electronic permittivity and Born charges", "method": {"name": "HSE06 perturbation theory, with the ions held, on the structure from r²SCAN+U (U = 1.4 eV on Ti)", "program": "dft", "known_error": "In our tests of HSE06 on 19 crystals without moments, the electronic permittivity was typically 2% from the measured one, and at worst 35% too low."}, "notes": ["The indices and the reflectance, at normal incidence, hold well below the gap and above the vibrations, and the polarisability is by Clausius and Mossotti's relation. A single permittivity is a mean over directions, and the single index and the reflectance follow from the mean electronic permittivity. The principal indices are listed lowest first, and the birefringence is their spread.", "Tensors have x along a and y in the plane of a and b, and a Born tensor is that of the atom at its site's listed position, with a row for each direction of the field. An element's sites are numbered in the structure's order.", "The structure's stability wasn't tested in HSE06.", "The values leave out spin–orbit coupling.", "The remaining notes are on the crystal's structure and ground state.", "In our tests on oxides, the gap in r²SCAN with a U missed measured ones by 0.5 eV on average, and was about as often too wide as too narrow."], "caution": "Some of these results are doubtful; see the notes after them.", "structure": {"cell": {"a": 7.911, "c": 14.429}, "sites": [["Ti", "6c", 0, 0, 0.2255], ["Ta", "18f", 0.0223, 0.2162, 0.4226], ["O", "18f", 0.0271, 0.2079, 0.6737], ["O", "18f", 0.0752, 0.2376, 0.1657]], "relaxed_in": "r²SCAN+U (U = 1.4 eV on Ti)", "starting_structure": "a guess, made by putting other elements into another crystal's structure, and relaxing or resizing it with learned potentials"}, "values": {"electronic_permittivity": 7.86, "refractive_index": 2.8, "principal_refractive_indices": [2.647, 2.88, 2.88], "birefringence": 0.233, "reflectance_below_the_gap": 0.225, "electronic_polarisability_Å3_per_formula_unit": 21.7, "electronic_permittivity_tensor": [[8.29, 0, 0], [0, 8.29, 0], [0, 0, 7.01]], "born_charges_e": [{"site": "Ti", "mean": 6.85, "tensor": [[7.97, -0.17, 0], [0.17, 7.97, 0], [0, 0, 4.62]]}, {"site": "Ta", "mean": 2.91, "tensor": [[1.98, 0.27, -0.64], [0.66, 3.52, 0.16], [-0.35, -0.52, 3.22]]}, {"site": "O1", "mean": -2.54, "tensor": [[-2.52, 0.87, 1.09], [0.85, -1.66, -0.53], [1.04, -0.19, -3.43]]}, {"site": "O2", "mean": -2.65, "tensor": [[-1.17, 0.07, -0.3], [-0.42, -5.46, 0.79], [-0.33, 1.2, -1.33]]}]}, "ground_state": {"method": "r²SCAN+U", "program": "dft", "energy_above_hull_meV_per_atom": 10, "magnetic_order": "none"}, "notes_on_the_results": {"notes": ["Where the gap without exact exchange is narrow or closed, as it is here, HSE06's electronic permittivity can be far off."]}, "run_times": {"this_property": ["HSE06 single point (20 atoms, 50 k-points): 37 s on 16 vCPUs (Intel Xeon).", "HSE06 DFPT permittivity and Born charges with their ground state (20 atoms, 50 k-points, further k-points of its own for the field's response): 1.7 min on 32 vCPUs (Intel Xeon).", "Together these used 64 vCPU-minutes."]}}